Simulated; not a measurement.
{"formula": "La6Mg5Ga", "space_group": "Cmmm", "property": "relaxed structure and formation energy", "method": {"name": "r²SCAN", "program": "dft", "known_error": "On alloys and other crystals with few anions or none in our tests, it missed measured formation enthalpies by 0.05 eV per atom and volumes by 1.5% on average. Its competing phases and elements may have used any of our builds. Put on one zero, their energies agreed within 0.13 meV per atom in nine of ten, but about one magnetic run in fifty ended in another state."}, "notes": ["A learned potential took the relaxation's first steps, and DFT finished it. No distortion of lower symmetry was looked for, except any that an order of spins or orbitals brings, so the crystal may be unstable against one.", "The hull is built from a list of measured and predicted phases of these elements, in the same method. Most of those were relaxed by a learned potential and then loosely by DFT, which in a few left the potential's cell as it was.", "The states at the Fermi level are averaged over about 0.1 eV.", "A label such as La1 counts that element's sites, in the structure's order.", "The formation energy is relative to double hcp La, hcp Mg and α-Ga.", "Our list of phases has no other structure of this formula, so none was compared."], "values": {"formation_energy_eV_per_atom": -0.207, "energy_above_hull_meV_per_atom": 19, "cohesive_energy_eV_per_atom": 3.12, "band_gap_eV": 0.0, "states_at_fermi_level_per_eV_per_atom": 0.97, "unenhanced_sommerfeld_coefficient_mJ_per_K2_per_mol_of_atoms": 2.29, "density_g_per_cm3": 4.64, "volume_Å3_per_atom": 30.56, "magnetic_order": "none", "dimensions_of_bonding": 3, "is_polar": false, "nearest_neighbours_Å": {"La–Ga": 3.29, "La–Mg": 3.36}, "neighbours": {"La1": "2 Ga at 3.33 Å, 6 Mg (2 at 3.44, 2 at 3.49 and 2 at 3.52 Å) and 5 La (1 at 3.70 and 4 at 3.85 Å)", "La2": "1 Ga at 3.29 Å, 7 Mg at 3.36 to 3.51 Å and 3 La (1 at 3.82 and 2 at 3.85 Å)", "Mg1": "8 La (4 at 3.37 and 4 at 3.49 Å)", "Mg2": "8 La (4 at 3.45, 2 at 3.51 and 2 at 3.52 Å)", "Mg3": "8 La (2 at 3.36, 4 at 3.38 and 2 at 3.44 Å)", "Ga": "8 La (4 at 3.29 and 4 at 3.33 Å) [cube]"}, "shortest_distances_of_other_pairs_Å": {"Mg–Mg": 3.75, "Mg–Ga": 3.97}, "lowest_mixture_of_other_formulas": [{"formula": "LaMg", "space_group": "Pm-3m", "share_of_atoms": 0.611, "formation_energy_eV_per_atom": -0.125, "structure_is_from": "the Materials Project"}, {"formula": "La5Ga3", "space_group": "P4/ncc", "share_of_atoms": 0.222, "formation_energy_eV_per_atom": -0.557, "structure_is_from": "the Materials Project"}, {"formula": "LaMg2", "space_group": "Fd-3m", "share_of_atoms": 0.167, "formation_energy_eV_per_atom": -0.15, "structure_is_from": "the Materials Project"}], "energy_above_that_mixture_meV_per_atom": 19}, "structure": {"cell": {"a": 5.546, "b": 16.669, "c": 7.933}, "sites": [["La", "4k", 0, 0, 0.2667], ["La", "8n", 0, 0.3397, 0.259], ["Mg", "2b", 0.5, 0, 0], ["Mg", "4i", 0, 0.1687, 0], ["Mg", "4j", 0, 0.1742, 0.5], ["Ga", "2c", 0.5, 0, 0.5]], "relaxed_in": "r²SCAN", "before_relaxation": {"source": "a calculated one from the Alexandria database", "space_group": "Cmmm", "cell": {"a": 5.534, "b": 16.645, "c": 7.878}, "sites": [["La", "4k", 0, 0, 0.264], ["La", "8n", 0, 0.3391, 0.2577], ["Mg", "2b", 0.5, 0, 0], ["Mg", "4i", 0, 0.1688, 0], ["Mg", "4j", 0, 0.1734, 0.5], ["Ga", "2c", 0.5, 0, 0.5]]}}, "notes_on_the_results": {"notes": ["The relaxed crystal is itself among the listed phases, one from Alexandria.", "No lower state came from starting with parallel or opposed spins."]}, "run_times": {"relaxation_and_ground_state": ["The learned potential PET-MAD, first guess at the structure, which DFT may not use (12 atoms): 11 s on 4 vCPUs (AMD EPYC).", "r²SCAN single point, 2 runs (12 atoms): 17 s (120 k-points, light settings) and 33 s (24 k-points, spin-polarised) on 4 vCPUs (AMD EPYC).", "r²SCAN single point, 9 runs: from 12 s to 40 s (both of those: 12 atoms, 120 k-points, spin-polarised, light settings) on 16 vCPUs (AMD EPYC), summing to 2.9 min.", "r²SCAN relaxation (12 atoms, 120 k-points, 5 steps): 17 s on 16 vCPUs (AMD EPYC).", "r²SCAN single point with band energies (12 atoms, 144 k-points, bands at 124 k-points): 18 s on 16 vCPUs (AMD EPYC).", "Together these used 59 vCPU-minutes."]}}